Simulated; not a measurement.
{"formula": "PbSe", "space_group": "Cmcm", "property": "large polarons", "method": {"name": "r²SCAN+rVV10, by Fröhlich's model and Feynman's solution of it, from the band masses, the Born charges and the vibrations at Γ, with the response to a field in r²SCAN", "program": "dft", "known_error": "In our tests on six simple semiconductors and halides, the electrons' coupling lay within 20% of the value that follows from measurements in five (listed by Devreese, arXiv:cond-mat/0004497) and was half of it in CuCl (whose measured phonon we took from memory), and holes, edges of d or f bands and compounds of Pb, Bi or Po weren't tested."}, "notes": ["Spin–orbit coupling is left out. Where the edge is made of the p, d or f levels of Pb or Se, it can change a mass severalfold, and the other values change with the mass.", "Masses are in electron masses, at the polar phonons' energy from each band edge, and α is the Fröhlich coupling. The model leaves out short-range forces, which can trap a carrier whatever its α.", "Here k is in the reciprocal vectors of the cell that is given.", "The remaining notes are on the crystal's structure and ground state.", "A real form can lie above another if it is made at high pressure or temperature. DFT can also misrank two forms, as r²SCAN puts rutile above anatase, and hcp Co above bcc.", "Without spin–orbit coupling, the gap in r²SCAN+rVV10 of a compound of Pb, Bi or Po can be far wider than the real one, as it is in PbTe and Bi₂Te₃.", "With spin–orbit coupling a gap in r²SCAN+rVV10 is usually too narrow, so it needn't be nearer the real one than the gap without."], "caution": "Some of these results are doubtful; see the notes after them.", "structure": {"cell": {"a": 4.276, "b": 11.997, "c": 4.432}, "sites": [["Pb", "4c", 0, 0.1284, 0.25], ["Se", "4c", 0, 0.3624, 0.25]], "relaxed_in": "r²SCAN+rVV10", "starting_structure": "a calculated one from the Materials Project"}, "values": {"electron_frohlich_coupling": null, "electron_polaron_binding_meV": null, "electron_polaron_mass_m_e": null, "hole_frohlich_coupling": null, "hole_polaron_binding_meV": null, "hole_polaron_mass_m_e": null, "mean_longitudinal_polar_phonon_meV": 16}, "ground_state": {"method": "r²SCAN+rVV10", "program": "dft", "energy_above_hull_meV_per_atom": 35, "magnetic_order": "none"}, "notes_on_the_results": {"notes": ["ε∞ is 15.17 and ε₀ is too large to be sure of, and 1/ε∞ − 1/ε₀, as a mean over directions, is 0.0623. The longitudinal polar modes that screen most lie between 10 and 21 meV.", "Electrons, at a point near k = (0.19, 1, 0): the conductivity mass is 0.21, and α uses ⟨√m⟩² = 0.33. Summed over the polar modes, α is 1.01, and with a mean phonon of 17 meV the length √(ħ/2mω) is 26.2 Å. The polaron is bound by 17.0 meV, and its mass is 0.29. With the band's anisotropy, the coupling is taken to add to the polaron's mass as α = 1.63 would in a round band. By direction and band, the masses run from about 0.082 to 1.2 or more, so one mass stands for them only roughly. None of these numbers for the electrons counts as a value, since in r²SCAN+rVV10 another valley, or a flat stretch of the band, lies within 0.05 eV of their edge, and the model leaves that out.", "Holes, at a point near k = (0, 1, 0.38): the conductivity mass is 0.19, and α uses ⟨√m⟩² = 0.24. Summed over the polar modes, α is 0.95, and with a mean phonon of 15 meV the length √(ħ/2mω) is 32.6 Å. The polaron is bound by 14.6 meV, and its mass is 0.23. With the band's anisotropy, the coupling is taken to add to the polaron's mass as α = 1.19 would in a round band. By direction and band, the masses run from about 0.12 to 1.8 or more, so one mass stands for them only roughly. None of these numbers for the holes counts as a value, since in r²SCAN+rVV10 another valley, or a flat stretch of the band, lies within 0.05 eV of their edge, and the model leaves that out.", "The lowest vibration at Γ, at 19 cm⁻¹, is too near zero to tell whether the crystal would distort.", "With so narrow a calculated gap, ε∞ and a light band's mass can be far off, and the polarons' values with them.", "The remaining notes are on the crystal's structure and ground state.", "The crystal lies 35 meV per atom above another structure of this formula, a measured one (COD 9011360) in space group Fm-3m."]}, "run_times": {"this_property": ["r²SCAN+rVV10 finite-difference Γ-point phonons with their ground state, 2 runs (4 atoms): 50 s (200 k-points) and 55 s (864 k-points) on 16 vCPUs.", "r²SCAN DFPT permittivity and Born charges with their ground state (4 atoms, 200 k-points, 1,440-point k-mesh for the field's response in a reduced basis): 8.2 min on 4 vCPUs (Intel Xeon).", "r²SCAN+rVV10 single point with band energies, 7 runs (4 atoms, 72 k-points): from 7 s (bands at 14 k-points) to 11 s (bands at 37 k-points) on 4 vCPUs (Intel Xeon), summing to 63 s.", "Together these used 65 vCPU-minutes."]}}